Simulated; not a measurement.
{"formula": "BaLaMn2Se5", "space_group": "P4/mmm", "property": "magnetic moments under pressure", "method": {"name": "r²SCAN+rVV10, from cells of slightly less and more volume with the shape and atoms relaxed, at 0 K", "program": "dft", "known_error": "In our tests of r²SCAN on three strongly magnetic metals, the net moment's fall with pressure was within 12% of the measured one in two of them, but three times too small in YFe₂, and in 29 crystals whose d ln m/d ln V was 1 or more, another meta-GGA found no magnetic order in half, and typically differed by a factor of two in the rest."}, "notes": ["The remaining notes are on the crystal's structure and ground state.", "Without a U, r²SCAN+rVV10 can turn an insulating sulfide or selenide with moments into a metal, as r²SCAN did GaV₄S₈ in our tests, though most such metals had no gap in HSE06 either.", "r²SCAN+rVV10 can give a metal moments that are too large, or that the real one lacks, and can choose the wrong order."], "caution": "The crystal's structure or ground state is in some doubt; see the notes after the results.", "structure": {"cell": {"a": 4.957, "c": 9.583}, "sites": [["Ba", "1a", 0, 0, 0], ["La", "1b", 0, 0, 0.5], ["Mn", "2h", 0.5, 0.5, 0.2562], ["Se", "1c", 0.5, 0.5, 0], ["Se", "4i", 0, 0.5, 0.3045]], "relaxed_in": "r²SCAN+rVV10", "starting_structure": "a calculated one from the Open Quantum Materials Database"}, "values": {"log_moment_slope_with_log_volume": 0.29, "hydrostatic_bulk_modulus_GPa": 50.0}, "ground_state": {"method": "r²SCAN+rVV10", "program": "dft", "energy_above_hull_meV_per_atom": 66, "magnetic_order": "antiferromagnetic"}, "notes_on_the_results": {"notes": ["With 2% less and more volume (steps of 0.02 in ln V), and the shape and atoms relaxed, in the same magnetic order, the pressure changes by +1.03 and −0.97 GPa, which is a bulk modulus of 50.0 GPa. Each 1% of volume changes a by 0.21% and c by 0.58%.", "The integral of the spin density's size, which is 1.02 μB per atom, changes by −0.58% when squeezed and by +0.58% when stretched, so d ln m/d ln V is 0.29.", "The remaining notes are on the crystal's structure and ground state.", "The Mn ions lie on a symmetry axis and, by a rough count from the net moment, may have their d level partly filled, and no run started from a Jahn–Teller distortion that alternates from ion to ion. So r²SCAN+rVV10 could have missed a gap that needs such a distortion, or an order of the orbitals or charges."]}, "run_times": {"this_property": ["r²SCAN+rVV10 relaxation in a fixed cell, 5 runs (9 atoms, 384 k-points, spin-polarised): from 29 s (1 step) to 62 s (3 steps) on 16 vCPUs (Intel Xeon), summing to 3.8 min."]}}